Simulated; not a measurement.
{"formula": "PdIn5S8", "space_group": "F-43m", "property": "magnetic moments under pressure", "method": {"name": "r²SCAN, from cells of slightly less and more volume with the shape and atoms relaxed, at 0 K", "program": "dft", "known_error": "In our tests of r²SCAN on three strongly magnetic metals, the net moment's fall with pressure was within 12% of the measured one in two of them, but three times too small in YFe₂, and in 29 crystals whose d ln m/d ln V was 1 or more, another meta-GGA found no magnetic order in half, and typically differed by a factor of two in the rest."}, "notes": ["The remaining notes are on the crystal's structure and ground state.", "r²SCAN can give a metal moments that are too large, or that the real one lacks, and can choose the wrong order."], "values": {"log_moment_slope_with_log_volume": 0.18, "hydrostatic_bulk_modulus_GPa": 77.2}, "structure": {"cell": {"a": 10.802}, "sites": [["Pd", "4a", 0, 0, 0], ["In", "4c", 0.25, 0.25, 0.25], ["In", "16e", 0.6308, 0.6308, 0.6308], ["S", "16e", 0.3839, 0.3839, 0.3839], ["S", "16e", 0.8712, 0.8712, 0.8712]], "relaxed_in": "r²SCAN", "starting_structure": "a calculated one from the Alexandria database"}, "ground_state": {"method": "r²SCAN", "program": "dft", "energy_above_hull_meV_per_atom": 57, "magnetic_order": "ferromagnetic"}, "notes_on_the_results": {"notes": ["With 2% less and more volume (steps of 0.02 in ln V), and the shape and atoms relaxed, in the same magnetic order, the pressure changes by +1.62 and −1.47 GPa, which is a bulk modulus of 77.2 GPa.", "The integral of the spin density's size, which is 0.08 μB per atom, changes by −0.34% when squeezed and by +0.39% when stretched, so d ln m/d ln V is 0.18. The net moment doesn't change."]}, "run_times": {"this_property": ["r²SCAN relaxation in a fixed cell, 3 runs (14 atoms, 7×7×7 k-mesh, spin-polarised): from 14 s (3 steps) to 24 s (4 steps) on 16 vCPUs (AMD EPYC), summing to 61 s."]}}